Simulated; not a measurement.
{"formula": "HgGa2Se4", "space_group": "I-4", "property": "relaxed structure and ground state", "method": {"name": "r²SCAN+rVV10", "program": "dft", "spin_orbit_shift_from": {"band gap": "r²SCAN+rVV10+SOC", "formation energy": "r²SCAN+rVV10+SOC"}, "in_general": "The crystal is relaxed with density functional theory in a plane-wave PAW code, using r²SCAN+rVV10, with spin. That is r²SCAN, a meta-GGA functional, with the nonlocal rVV10 term for dispersion forces. DFT starts from a learned potential's guess (PET-MAD or PET-OMat) where that lies near the starting structure, and from the starting structure too where the guess goes far. A few collinear magnetic orders are tried wherever a moment survives, and the relaxation keeps the starting symmetry unless such an order lowers it. All this is at 0 K, for perfectly ordered crystals, without zero-point energy, spin–orbit coupling or a Hubbard U."}, "structure": {"cell": {"a": 5.756, "c": 10.782}, "sites": [["Hg", "2a", 0, 0, 0], ["Ga", "2b", 0, 0, 0.5], ["Ga", "2c", 0, 0.5, 0.25], ["Se", "8g", 0.2227, 0.24, 0.64]], "relaxed_in": "r²SCAN+rVV10", "starting_structure": "a calculated one from the Materials Project", "before_relaxation": {"space_group": "I-4", "cell": {"a": 5.803, "c": 10.873}, "sites": [["Hg", "2a", 0, 0, 0], ["Ga", "2b", 0, 0, 0.5], ["Ga", "2c", 0, 0.5, 0.25], ["Se", "8g", 0.225, 0.237, 0.6388]]}}, "values": {"volume_Å3_per_atom": 25.51, "density_g_per_cm3": 6.1, "formation_energy_eV_per_atom": -0.596, "cohesive_energy_eV_per_atom": 3.11, "band_gap_eV": 1.41, "least_direct_gap_eV": 1.41, "formation_energy_with_spin_orbit_eV_per_atom": -0.599, "band_gap_with_spin_orbit_eV": 1.29, "magnetic_order": "none"}, "notes_on_the_results": {"notes": ["Relaxed HgGa₂Se₄: space group I-4, 7 atoms in the primitive cell, 25.51 Å³ per atom, 6.10 g/cm³", "Neighbours: Hg has 4 Se at 2.66 Å [HgSe₄ tetrahedron]. Ga1 has 4 Se at 2.41 Å [GaSe₄ tetrahedron, angles 103 to 113°]. Ga2 has 4 Se at 2.42 Å [GaSe₄ tetrahedron, angles 104 to 121°]. Se has 2 Ga at 2.41 and 2.42 Å and 1 Hg at 2.66 Å. The shortest Hg–Ga distance is 3.94 Å and Ga–Ga 3.94 Å.", "Formation energy: −0.596 eV per atom, from solid Hg (space group R-3m), α-Ga (space group Cmce) and trigonal Se (space group P3_121).", "Magnetism: no moments survive from a start with parallel spins.", "Band gap (r²SCAN+rVV10): 1.41 eV, direct, at Γ.", "Band gap in r²SCAN+rVV10, with spin–orbit coupling: 1.29 eV, against 1.41 eV without it. With it the gap is direct, or nearly so.", "In r²SCAN+rVV10 the coupling lowers the formation energy by 0.003 eV per atom, to −0.599."]}, "run_times": {"this_calculation": ["r²SCAN+rVV10 single point, 3 runs (7 atoms): from 7 s (32 k-points) to 13 s (245 k-points) on 4 vCPUs (Intel Xeon), summing to 33 s.", "r²SCAN+rVV10 relaxation (7 atoms, 4×4×4 k-mesh, 5 steps): 14 s on 4 vCPUs (Intel Xeon).", "r²SCAN+rVV10 single point with band energies, 2 runs (7 atoms, 4×4×4 k-mesh): 6 s (bands at 3 k-points) and 16 s (bands at 62 k-points) on 4 vCPUs (Intel Xeon).", "r²SCAN+rVV10+SOC single point with band energies (7 atoms, 32 k-points, bands at 9 k-points): 21 s on 4 vCPUs (Intel Xeon).", "r²SCAN+rVV10+SOC single point with band energies (7 atoms, 32 k-points, with a search for the band edges over many further k-points): 9 s on 16 vCPUs (AMD EPYC).", "Together these used 8.4 vCPU-minutes."]}}